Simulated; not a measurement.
{"formula": "FeCoAlGe", "space_group": "F-43m", "property": "magnetic moments under pressure", "method": {"name": "r²SCAN, from cells of slightly less and more volume with the shape and atoms relaxed, at 0 K", "program": "dft", "known_error": "In our tests of r²SCAN on three strongly magnetic metals, the net moment's fall with pressure was within 12% of the measured one in two of them, but three times too small in YFe₂, and in 29 crystals whose d ln m/d ln V was 1 or more, another meta-GGA found no magnetic order in half, and typically differed by a factor of two in the rest."}, "notes": ["The remaining notes are on the crystal's structure and ground state.", "r²SCAN puts the magnetic metals Cr, Fe and Co too low in energy beside many of their compounds, so one that has been made can seem unstable, most of all where that element is among its competing phases.", "r²SCAN can give a metal moments that are too large, or that the real one lacks, and can choose the wrong order."], "caution": "The crystal's structure or ground state is in some doubt; see the notes after the results.", "structure": {"cell": {"a": 5.692}, "sites": [["Fe", "4a", 0, 0, 0], ["Co", "4b", 0.5, 0.5, 0.5], ["Al", "4c", 0.25, 0.25, 0.25], ["Ge", "4d", 0.75, 0.75, 0.75]], "relaxed_in": "r²SCAN", "starting_structure": "a calculated one from the Alexandria database"}, "values": {"log_moment_slope_with_log_volume": 4.92, "hydrostatic_bulk_modulus_GPa": 168}, "ground_state": {"method": "r²SCAN", "program": "dft", "energy_above_hull_meV_per_atom": 160, "magnetic_order": "antiferromagnetic"}, "notes_on_the_results": {"notes": ["With 2% less and more volume (steps of 0.02 in ln V), and the shape and atoms relaxed, in the same magnetic order, the pressure changes by +3.55 and −3.17 GPa, which is a bulk modulus of 168 GPa.", "The integral of the spin density's size, which is 0.48 μB per atom, changes by −9.81% when squeezed and by +9.88% when stretched, so d ln m/d ln V is 4.92.", "The remaining notes are on the crystal's structure and ground state.", "In its magnetic order, a distortion strains the crystal by up to 1.8%, which is averaged out in the structure that is given."]}, "run_times": {"this_property": ["r²SCAN relaxation in a fixed cell, 5 runs (8 atoms, 972 k-points, spin-polarised, 1 step): 6 to 14 s each on 16 vCPUs, summing to 54 s."]}}